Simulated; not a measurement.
{"formula": "Mg4Ir2SnGe", "space_group": "P-6m2", "property": "relaxed structure and formation energy", "method": {"name": "r²SCAN", "program": "our DFT code", "known_error": "On alloys and other crystals with few anions or none in our tests, it missed measured formation enthalpies by 0.05 eV per atom and volumes by 1.5% on average. Its competing phases and elements may have used any of our builds. Put on one zero, their energies agreed within 0.13 meV per atom in nine of ten, but about one magnetic run in fifty ended in another state."}, "notes": ["A learned potential took the relaxation's first steps, and DFT finished it. No distortion of lower symmetry was looked for, except any that an order of spins or orbitals brings, so the crystal may be unstable against one.", "The values with spin–orbit coupling rest on a further run, with no atom moved. All the others leave it out. In our tests on six compounds, our DFT code and VASP differed by 0.01 eV per atom on average in the coupling's effect on the formation energy.", "The hull is built from a list of measured and predicted phases of these elements, in the same method. Most of those were relaxed by a learned potential and then loosely by DFT, which in a few left the potential's cell as it was.", "In our tests the cohesive energies of 22 transition metals missed by 0.4 eV per atom on average, and a compound carries its elements' errors in proportion.", "The states at the Fermi level are averaged over about 0.1 eV.", "A label such as Mg1 counts that element's sites, in the structure's order.", "Our list of phases has no other structure of this formula, so none was compared.", "r²SCAN puts grey tin, the reference for Sn, about 0.1 eV per atom too far below white tin, the metal (against the real difference in Mehl et al., arXiv:2010.07168). So a metal's formation energy can be about 0.1 eV too high for each Sn atom, as our fit to measured intermetallics also finds, with a wide scatter. That changes its energy above the hull only where elemental Sn is a competing phase."], "structure": {"cell": {"a": 4.414, "c": 8.663}, "sites": [["Mg", "2g", 0, 0, 0.3326], ["Mg", "2h", "1/3", "2/3", 0.1749], ["Ir", "1a", 0, 0, 0], ["Ir", "1d", "1/3", "2/3", 0.5], ["Sn", "1e", "2/3", "1/3", 0], ["Ge", "1f", "2/3", "1/3", 0.5]], "relaxed_in": "r²SCAN", "before_relaxation": {"source": "a calculated one from the Open Quantum Materials Database", "space_group": "P-6m2", "cell": {"a": 4.458, "c": 8.668}, "sites": [["Mg", "2g", 0, 0, 0.3298], ["Mg", "2h", "1/3", "2/3", 0.175], ["Ir", "1a", 0, 0, 0], ["Ir", "1d", "1/3", "2/3", 0.5], ["Sn", "1e", "2/3", "1/3", 0], ["Ge", "1f", "2/3", "1/3", 0.5]]}}, "values": {"formation_energy_eV_per_atom": -0.458, "energy_above_hull_meV_per_atom": 32, "cohesive_energy_eV_per_atom": 3.99, "band_gap_eV": 0.0, "states_at_fermi_level_per_eV_per_atom": 0.33, "unenhanced_sommerfeld_coefficient_mJ_per_K2_per_mol_of_atoms": 0.77, "density_g_per_cm3": 7.64, "volume_Å3_per_atom": 18.27, "magnetic_order": "none", "formation_energy_with_spin_orbit_eV_per_atom": -0.446, "band_gap_with_spin_orbit_eV": 0.0, "states_at_fermi_level_with_spin_orbit_per_eV_per_atom": 0.35, "dimensions_of_bonding": 3, "is_polar": false, "nearest_neighbours_Å": {"Ir–Ge": 2.55, "Ir–Sn": 2.55, "Mg–Ir": 2.82}, "neighbours": {"Mg1": "4 Ir (1 at 2.88 and 3 at 2.93 Å), 4 Mg (3 at 2.89 and 1 at 2.90 Å) and 3 Ge at 2.93 Å", "Mg2": "4 Ir (1 at 2.82 and 3 at 2.97 Å), 4 Mg (3 at 2.89 and 1 at 3.03 Å) and 3 Sn at 2.97 Å", "Ir1": "3 Sn at 2.55 Å and 8 Mg (2 at 2.88 and 6 at 2.97 Å)", "Ir2": "3 Ge at 2.55 Å and 8 Mg (2 at 2.82 and 6 at 2.93 Å)", "Sn": "3 Ir at 2.55 Å and 6 Mg at 2.97 Å", "Ge": "3 Ir at 2.55 Å and 6 Mg at 2.93 Å"}, "lowest_mixture_of_other_formulas": [{"formula": "Mg2IrGe", "space_group": "P6_3/mmc", "share_of_atoms": 0.5, "formation_energy_eV_per_atom": -0.527, "structure_is_from": "OQMD"}, {"formula": "Mg2IrSn", "space_group": "P6_3/mmc", "share_of_atoms": 0.5, "formation_energy_eV_per_atom": -0.452, "structure_is_from": "OQMD"}], "energy_above_that_mixture_meV_per_atom": 32}, "notes_on_the_results": {"notes": ["The formation energy is relative to hcp Mg, fcc Ir, grey Sn and diamond Ge.", "No moments survive from a start with parallel spins."]}, "run_times": {"relaxation_and_ground_state": ["The learned potential PET-MAD, first guess at the structure, which DFT may not use (8 atoms): 11 s on 4 vCPUs (AMD EPYC).", "Our DFT code, r²SCAN single point, 4 runs (8 atoms): from 7 s (256 k-points, light settings) to 16 s (726 k-points) on 4 vCPUs (AMD EPYC), summing to 48 s.", "Our DFT code, r²SCAN relaxation (8 atoms, 405 k-points, 6 steps): 11 s on 4 vCPUs (AMD EPYC).", "Our DFT code, r²SCAN relaxation (8 atoms, 726 k-points, 4 steps): 10 s on 16 vCPUs (AMD EPYC).", "Our DFT code, r²SCAN single point with band energies (8 atoms, 405 k-points, bands at 147 k-points): 26 s on 4 vCPUs (AMD EPYC).", "Our DFT code, r²SCAN single point with density of states (8 atoms, 196 k-points, 1,568-point k-mesh for the density of states): 19 s on 4 vCPUs (AMD EPYC).", "Our DFT code, r²SCAN+SOC single point with density of states (8 atoms, 196 k-points, 1,568-point k-mesh for the density of states): 20 s on 16 vCPUs (AMD EPYC).", "Together these used 16 vCPU-minutes."]}}